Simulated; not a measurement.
{"formula": "MgC2S2O6F6", "space_group": "R-3", "property": "Bader charges", "method": {"name": "r²SCAN+rVV10, with Bader's analysis of the density", "program": "our DFT code", "known_error": "In our tests on over 100 crystals, our DFT code's and VASP's mean charges of an element differed by 0.01 e in the median, and by about 0.3 e at most, in perchlorates, where our DFT code's match a calculation with all the electrons."}, "notes": ["A Bader charge is not an oxidation state: in a salt it's usually smaller, and in an alloy it also counts how the atoms share the space.", "Our own script averages the atoms' charges, and gives any maximum of the density on a bond between two like atoms of a non-metal or metalloid to those atoms.", "The remaining notes are on the crystal's structure and ground state.", "The gap in r²SCAN+rVV10 is typically 20 to 30% too narrow, by our tests."], "values": {"mean_charges_e": {"Mg": 1.8, "C": 1.9, "S": 3.48, "O": -1.43, "F": -0.66}, "mean_basin_volumes_Å3": {"Mg": 4.6, "C": 3.2, "S": 4.8, "O": 16.1, "F": 15.6}}, "structure": {"cell": {"a": 4.942, "c": 30.427}, "sites": [["Mg", "3a", 0, 0, 0], ["C", "6c", 0, 0, 0.2211], ["S", "6c", 0, 0, 0.2817], ["O", "18f", 0.0301, 0.4039, 0.3734], ["F", "18f", 0.0294, 0.2671, 0.2066]], "relaxed_in": "r²SCAN+rVV10", "starting_structure": "a calculated one from the Materials Cloud three-dimensional crystals database, as copied in the data set Massive Atomic Diversity"}, "ground_state": {"method": "r²SCAN+rVV10", "program": "our DFT code", "energy_above_hull_meV_per_atom": 144, "magnetic_order": "none"}, "run_times": {"this_property": ["Our DFT code, r²SCAN+rVV10 single point with Bader charges (17 atoms, 242 k-points): 9 s on 16 vCPUs (AMD EPYC)."]}}